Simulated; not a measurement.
{"formula": "CrTe2I", "space_group": "C2/m", "property": "refractive index and optical absorption", "method": {"name": "r²SCAN+rVV10 by independent particles, moved to HSE06's gap, without excitons, local fields, phonons or spin–orbit coupling", "program": "dft", "known_error": "We have no test on magnets, and in our tests on 54 other crystals with direct gaps over 1.2 eV, it missed the refractive index measured below the gap by 3% on average."}, "notes": ["Spin–orbit coupling, which is left out, may change the gap and this spectrum.", "HSE06 can hold up moments and open a false gap in a compound that is really a metal, as many with one d electron or a mixed valence are.", "The onsets share the error of HSE06's gap. In our tests on 44 magnetic insulators of 3d metals, HSE06 missed the measured gap, mostly an edge of absorption, by 0.7 eV on average, and was usually too wide.", "The remaining notes are on the crystal's structure and ground state.", "The ground state's two gaps alone don't show whether spin–orbit coupling has inverted the bands.", "Without a U, the gap in r²SCAN+rVV10 of a compound with moments on an open d shell can be several times too narrow.", "With spin–orbit coupling a gap in r²SCAN+rVV10 is usually too narrow, unless the bands are inverted, so it needn't be nearer the real one than the gap without.", "r²SCAN+rVV10 can choose the wrong magnetic order, or give one to a crystal that really has none."], "structure": {"cell": {"a": 13.659, "b": 3.951, "c": 9.454, "beta": 101.2}, "sites": [["Cr", "4i", 0.194, 0, 0.3288], ["Te", "4i", 0.1701, 0, 0.6047], ["Te", "4i", 0.1836, 0, 0.0325], ["I", "4i", 0.4514, 0, 0.7578]], "relaxed_in": "r²SCAN+rVV10", "starting_structure": "a calculated one from the Open Quantum Materials Database"}, "values": {"refractive_index_at_long_wavelengths": 3.38, "electronic_permittivity": 11.4, "refractive_index_at_589_nm": 3.52, "refractive_index_at_589_nm_by_polarisation": {"at 44° from a": 3.02, "at 33° from c": 3.4, "along b": 4.08}, "birefringence_at_long_wavelengths": 0.642, "birefringence_at_589_nm": 1.06, "abbe_number": null, "onset_of_direct_absorption_at_1_per_μm_eV": 1.18, "onset_above_band_gap_eV": 0.28, "onset_of_direct_absorption_at_10_per_μm_eV": 1.52, "direct_absorption_at_589_nm_per_μm": 29, "efficiency_of_an_ideal_solar_cell_0.5_μm_thick_by_direct_absorption_percent": 24.0}, "ground_state": {"method": "r²SCAN+rVV10", "program": "dft", "energy_above_hull_meV_per_atom": 22, "magnetic_order": "antiferromagnetic"}, "notes_on_the_results": {"notes": ["Every transition is moved up by 0.31 eV, which makes the least direct gap 1.00 eV, as in HSE06. The band gap in HSE06 is 0.90 eV, and without phonons nothing is absorbed between the two.", "The transition across r²SCAN+rVV10's least direct gap is weak: its Kane energy 2|p|²/m is 0.45 eV, as a mean over polarisations. The first transition at that point whose mean Kane energy is 1 eV or more lies 1.35 eV higher.", "Some polarisation reaches 1 per μm at 1.03 eV, and at 1.37 eV all of them do, a spread of 0.34 eV. The first polarisation lies at 20° from c and the last along b, 90° apart.", "Up to 8 eV, the mean ε₂, smoothed by 0.1 eV, has a peak of 12 at 3.1 eV.", "Light of 589 nm lies above the direct gap, so the index there is the real part of a complex one, which we haven't tested and which can change fast with the wavelength. The mean index doesn't rise from 656 nm to 486, where it is 4.11 and 3.46, so it has no Abbe number.", "Sunlight (AM1.5G) offers 52.1 mA/cm² above the band gap of 0.90 eV, of which a film 500 nm thick on a mirror, with no reflection at its front, absorbs 42.6 by direct transitions. With only the radiative loss of a perfect absorber with that gap, a film's efficiency would be 24.0%.", "In a magnet one shift for all transitions is crude, and those within an ion's own shell, which colour many such crystals, are missing. Local fields would lower the index and the absorption most for light polarised perpendicular to its layers. In our tests on four layered semiconductors, that index less the one within the layers was 0.2 to 0.6 too high, so a large birefringence may be half the real one, and a small one many times too small or of the wrong sign. If p, d or f levels of Te and I form a band edge, spin–orbit coupling mixes them, which can brighten a weak or forbidden transition, though not one that parity forbids, and can shrink the spread between polarisations."]}, "run_times": {"this_property": ["HSE06 single point with band energies (16 atoms, 20 k-points, bands at 7 k-points, spin-polarised): 3.3 min on 16 vCPUs (Intel Xeon).", "HSE06 single point with band energies (16 atoms, 20 k-points, bands at 7 k-points, spin-polarised): 1.8 min on 32 vCPUs (Intel Xeon).", "PBEsol+U single point, 6 runs (16 atoms, 12 k-points, spin-polarised): 18 to 42 s each on 4 vCPUs (Intel Xeon), summing to 3.4 min.", "PBEsol+U search for the lowest filling of the orbitals (16 atoms, 12 k-points, spin-polarised, light settings): 20 s on 4 vCPUs (Intel Xeon).", "r²SCAN+rVV10 single point with independent-particle optics (16 atoms, 90 k-points, 233 bands, k·p interpolation between the k-points, spin-polarised): 2.2 min on 16 vCPUs (Intel Xeon).", "r²SCAN+rVV10 single point with independent-particle optics (16 atoms, 90 k-points, 1 k-point for the optics, 46 empty bands, spin-polarised): 75 s on 16 vCPUs (Intel Xeon).", "Together these used 3.0 vCPU-hours."]}}